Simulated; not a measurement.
{"material": "amorphous SiO₂/largely crystalline HfO₂ with an oxide layer of 75% B and 25% Nb", "family": "dipole layers between amorphous silica and largely crystalline hafnia", "design": {"dopant": "Nb", "codopant": "B", "share": 75}, "added_cations_1e14_per_cm2": {"B": 5.44, "Nb": 1.81}, "method": "Learned potentials made this structure. NEP89 quenched the two films, and PET-MAD relaxed them, and then, with every mass set to 25 u, melted the middle of the stack at 5000 K, held it at 3200 K for 4.5 ps, cooled it to 1400 K in 9 ps and then to 100 K, and relaxed it. r²SCAN at 500 eV (PAW, Γ point, dipole correction) then relaxed it for up to 12 steps, towards 0.12 eV/Å. Atoms tagged 0 stayed where the potentials put them, and those tagged 2 moved as one body. The undoped stacks' and crystalline oxides' values were calculated beforehand in the DFT code, with the same PAW files. A threshold shift is the vacuum step of a blank, which is the same stack with a layer of HfO₂, less this stack's.", "check_against_measurements": "This method missed its check: for six elements, differences between mean shifts were 0.32 V off, where 0.25 was allowed and predicting no change gives 0.44. That supports a large change's direction, and not its size. The other quantities are unchecked. No measured shift was compared for B. No measured shift was compared for Nb.", "limits": "There is no silicon channel, gate metal or fixed charge, and the layer was put at the interface by hand. The potentials have no explicit long-range electrostatics. PET-MAD's energies favour large dipoles more than r²SCAN's do, so it probably exaggerates differences between layers. The slab's free faces can set its gap. The melt's height is fixed by an assumed volume for each oxide, which the added thickness mostly repeats.", "note": "This is one small glass. Its step scatters from glass to glass by 0.6 to 1.2 V, depending on the layer, so only the mean of many is a prediction. A state's shares are as the DFT code divides it among the atoms, and another division would give other shares.", "zero_of_the_shifts": "The blank only adds HfO₂ to HfO₂, which should shift nothing, yet its vacuum step lies 0.26 ± 0.05 V from that of the stack with no layer, for an unknown cause. So the zero of these shifts is unsure by about that much, and those from the blank were mostly more negative than the measured ones. This layer's mean shift is negative from the blank and positive from the stack with no layer, so the calculation doesn't show which way it moves a threshold.", "threshold_shift_of_all_cells_V": {"mean": -0.099, "standard_error": 0.079, "cells": 126, "mean_from_the_stack_with_no_layer": 0.168}, "r2SCAN": {"vacuum_step_hafnia_less_silica_eV": -1.644, "slab_gap_eV": 3.263, "highest_filled_state_shares": {"O": 0.95, "Si": 0.02, "Hf": 0.01, "B": 0.02, "Nb": 0.01}, "lowest_empty_state_shares": {"O": 0.3, "Si": 0.0, "Hf": 0.03, "B": 0.01, "Nb": 0.66}, "threshold_shift_V": -0.033, "largest_force_left_eV_per_angstrom": 0.556, "dopants": {"B": {"effective_coordination_number": 2.98, "oxygen_bond_angstrom": 1.37, "share_of_its_oxygens_on_Si": 0.4, "share_of_its_oxygens_on_Hf": 0.27}, "Nb": {"effective_coordination_number": 4.4, "oxygen_bond_angstrom": 1.903, "share_of_its_oxygens_on_Si": 0.25, "share_of_its_oxygens_on_Hf": 0.38}}, "Si_O_Si_bridges": 44, "oxygens_on_one_Si": 8, "O_O_bonds": 0}, "structure_from_the_learned_potentials": {"cell_angstrom": [10.5, 10.5, 29.0], "elements": "O O O O Si O O Si Si Si O O Si O O O O Si Si O O O O O Si Si O Si O O O O O Si Si Si O Si Si Si Si O O O O O O Si O O O O O O O O O O Si Si Si O O Si O O Si O O O Si O O O Hf O O Hf O O O Hf O O Hf O Hf Hf O O O O Hf Hf Hf O O O Hf Hf O O O O O O O Hf Hf Hf Hf O O Hf Hf O O O O Hf O O Hf Hf O Hf O Hf O O O Hf O O O O O O Hf O O O O O O O B B Nb O O B O O O O O O B Nb O O O O B B", "tags": "0100101111100111011011101001101010000000011100100110101000010000011011102121121212222122211211122112222222111111122211111211211212121212222212111111111111111111111111", "positions_angstrom": [[6.782, 2.084, 7.586], [8.161, 8.315, 10.726], [2.41, 1.189, 8.383], [6.141, 0.869, 5.346], [1.054, 7.233, 11.856], [6.708, 7.78, 6.614], [5.413, 7.49, 12.226], [1.291, 1.551, 12.566], [0.21, 5.494, 9.808], [5.26, 8.802, 13.212], [3.082, 4.218, 12.236], [4.824, 8.987, 5.467], [7.979, 6.825, 7.032], [4.909, 2.159, 12.032], [4.348, 6.161, 10.107], [1.124, 6.768, 10.306], [10.348, 5.186, 8.268], [2.535, 0.429, 9.835], [8.202, 6.984, 9.862], [9.706, 1.882, 7.988], [1.855, 1.278, 11.06], [6.211, 8.641, 14.52], [9.249, 5.883, 10.411], [5.014, 4.557, 7.783], [5.236, 0.766, 11.235], [10.426, 5.354, 6.652], [1.465, 5.712, 6.2], [1.472, 4.377, 12.103], [2.022, 9.427, 9.481], [2.702, 5.34, 8.478], [0.881, 4.236, 10.581], [10.083, 3.88, 6.096], [0.942, 3.095, 12.912], [9.359, 0.531, 8.822], [7.016, 2.098, 5.973], [4.957, 0.007, 6.074], [5.346, 5.989, 5.524], [6.513, 0.741, 8.443], [1.21, 9.049, 8.106], [5.143, 7.518, 6.134], [9.977, 2.309, 6.442], [6.776, 6.305, 10.131], [2.224, 0.962, 13.749], [0.958, 5.809, 12.689], [9.336, 6.486, 6.157], [7.905, 10.429, 8.461], [4.007, 0.18, 10.389], [2.366, 6.455, 7.351], [0.948, 1.643, 6.107], [5.604, 10.139, 12.344], [6.28, 1.075, 10.023], [7.331, 5.355, 7.222], [8.3, 7.887, 13.392], [8.602, 1.874, 5.633], [4.196, 3.559, 9.991], [1.222, 7.476, 7.896], [6.362, 3.542, 5.573], [3.753, 7.246, 6.997], [2.174, 0.802, 6.787], [5.556, 6.254, 11.192], [5.979, 4.816, 6.502], [10.334, 9.829, 8.382], [5.356, 10.391, 7.672], [4.13, 4.898, 9.099], [1.809, 9.721, 6.759], [2.392, 7.972, 12.381], [4.461, 3.655, 11.605], [3.577, 0.885, 5.966], [9.554, 0.923, 10.387], [5.576, 4.797, 11.946], [8.818, 8.677, 12.137], [8.545, 7.534, 8.352], [7.725, 5.563, 21.828], [0.927, 4.404, 18.002], [2.473, 6.682, 22.124], [2.421, 9.471, 19.646], [2.546, 1.69, 19.889], [9.475, 1.43, 22.125], [9.729, 0.231, 16.036], [7.723, 8.089, 21.635], [3.928, 1.928, 17.716], [4.223, 4.098, 23.224], [4.215, 2.842, 21.641], [5.973, 8.055, 23.587], [2.473, 1.433, 22.126], [9.619, 6.929, 19.985], [5.975, 6.681, 22.119], [4.222, 9.347, 23.222], [2.476, 5.248, 23.654], [4.32, 9.904, 18.005], [7.845, 6.558, 18.32], [0.72, 8.088, 21.638], [7.79, 8.187, 19.516], [9.432, 0.438, 18.27], [4.223, 3.161, 19.522], [5.976, 5.246, 23.648], [0.721, 2.839, 21.643], [7.691, 9.556, 17.912], [6.127, 0.268, 18.355], [5.974, 1.431, 22.124], [9.474, 2.803, 23.596], [2.471, 8.055, 23.594], [5.973, 10.495, 23.651], [2.474, 10.497, 23.652], [4.223, 0.316, 21.832], [7.723, 2.839, 21.64], [5.953, 4.282, 19.829], [9.704, 5.661, 18.096], [7.603, 3.082, 19.497], [2.507, 5.649, 18.472], [4.238, 8.402, 19.522], [6.859, 3.94, 17.597], [5.829, 2.149, 16.349], [0.723, 9.344, 23.223], [7.724, 9.343, 23.221], [9.474, 10.494, 23.652], [9.522, 9.452, 19.66], [2.449, 6.959, 20.033], [5.916, 6.988, 19.916], [0.716, 3.027, 19.505], [0.74, 9.49, 17.75], [7.724, 0.314, 21.834], [2.446, 0.414, 18.192], [5.849, 5.796, 18.167], [9.473, 8.052, 23.59], [0.728, 8.255, 19.539], [0.849, 6.919, 17.97], [7.725, 4.097, 23.22], [5.87, 1.682, 19.86], [9.473, 5.246, 23.65], [0.68, 1.56, 18.114], [0.724, 4.095, 23.227], [4.109, 7.032, 18.061], [5.972, 2.806, 23.592], [6.055, 9.456, 19.836], [0.724, 0.312, 21.833], [0.726, 5.561, 21.834], [2.472, 2.806, 23.597], [9.476, 6.68, 22.121], [4.215, 8.091, 21.638], [9.465, 1.696, 19.996], [4.223, 5.565, 21.833], [7.784, 1.593, 18.09], [2.508, 4.227, 19.924], [9.315, 8.032, 15.938], [10.402, 8.341, 12.037], [4.456, 2.047, 16.436], [8.237, 4.702, 15.398], [7.58, 7.417, 15.136], [8.453, 10.252, 12.179], [7.482, 3.534, 15.354], [9.444, 0.547, 11.699], [6.352, 6.642, 16.33], [3.789, 8.968, 13.924], [4.153, 4.536, 17.954], [9.327, 4.157, 19.401], [7.956, 5.669, 14.471], [10.368, 0.827, 12.648], [6.759, 3.203, 16.441], [0.269, 9.289, 15.889], [3.723, 1.885, 15.313], [2.116, 0.286, 16.056], [9.165, 4.943, 16.347], [1.456, 8.675, 14.483], [2.532, 8.555, 13.607], [2.656, 1.032, 15.051]]}, "structure_after_r2SCAN": {"cell_angstrom": [10.5, 10.5, 29.0], "elements": "O O O O Si O O Si Si Si O O Si O O O O Si Si O O O O O Si Si O Si O O O O O Si Si Si O Si Si Si Si O O O O O O Si O O O O O O O O O O Si Si Si O O Si O O Si O O O Si O O O Hf O O Hf O O O Hf O O Hf O Hf Hf O O O O Hf Hf Hf O O O Hf Hf O O O O O O O Hf Hf Hf Hf O O Hf Hf O O O O Hf O O Hf Hf O Hf O Hf O O O Hf O O O O O O Hf O O O O O O O B B Nb O O B O O O O O O B Nb O O O O B B", "tags": "0100101111100111011011101001101010000000011100100110101000010000011011102121121212222122211211122112222222111111122211111211211212121212222212111111111111111111111111", "positions_angstrom": [[6.782, 2.084, 7.586], [8.854, 8.373, 10.572], [2.41, 1.189, 8.383], [6.141, 0.869, 5.346], [1.071, 7.242, 11.986], [6.708, 7.78, 6.614], [5.272, 7.499, 12.27], [1.217, 1.562, 12.465], [0.145, 5.494, 9.836], [5.362, 8.846, 13.185], [3.202, 4.271, 12.25], [4.824, 8.987, 5.467], [7.979, 6.825, 7.032], [5.017, 2.22, 12.047], [4.416, 6.176, 10.055], [0.885, 6.867, 10.416], [10.348, 5.186, 8.268], [2.512, 0.432, 9.825], [8.318, 7.044, 9.872], [9.706, 1.882, 7.988], [1.681, 1.283, 10.938], [6.374, 8.61, 14.44], [9.119, 5.716, 10.353], [5.014, 4.557, 7.783], [5.247, 0.81, 11.248], [10.426, 5.354, 6.652], [1.465, 5.712, 6.2], [1.592, 4.395, 12.115], [2.058, 9.416, 9.462], [2.702, 5.34, 8.478], [0.959, 4.315, 10.604], [10.083, 3.88, 6.096], [1.064, 3.106, 12.905], [9.359, 0.531, 8.822], [7.016, 2.098, 5.973], [4.957, 0.007, 6.074], [5.346, 5.989, 5.524], [6.513, 0.741, 8.443], [1.21, 9.049, 8.106], [5.143, 7.518, 6.134], [9.977, 2.309, 6.442], [6.796, 6.763, 10.24], [2.198, 0.815, 13.505], [1.11, 5.801, 12.771], [9.336, 6.486, 6.157], [7.905, 10.429, 8.461], [3.941, 0.262, 10.504], [2.366, 6.455, 7.351], [0.948, 1.643, 6.107], [5.702, 10.168, 12.303], [6.249, 1.084, 10.005], [7.331, 5.355, 7.222], [7.975, 7.54, 12.936], [8.602, 1.874, 5.633], [4.21, 3.569, 10.002], [1.222, 7.476, 7.896], [6.362, 3.542, 5.573], [3.753, 7.246, 6.997], [2.174, 0.802, 6.787], [5.575, 6.355, 11.184], [5.979, 4.816, 6.502], [10.334, 9.829, 8.382], [5.356, 10.391, 7.672], [4.13, 4.898, 9.099], [1.809, 9.721, 6.759], [2.46, 8.026, 12.301], [4.569, 3.705, 11.594], [3.577, 0.885, 5.966], [9.408, 0.865, 10.411], [5.689, 4.863, 11.856], [8.892, 8.562, 12.164], [8.545, 7.534, 8.352], [7.832, 5.424, 21.446], [1.024, 4.291, 17.645], [2.58, 6.544, 21.743], [2.525, 9.318, 19.276], [2.642, 1.564, 19.539], [9.582, 1.292, 21.744], [9.847, 0.03, 15.673], [7.83, 7.951, 21.254], [3.936, 1.844, 17.351], [4.33, 3.96, 22.843], [4.322, 2.703, 21.26], [6.081, 7.916, 23.206], [2.58, 1.295, 21.744], [9.701, 6.778, 19.586], [6.082, 6.542, 21.738], [4.33, 9.209, 22.841], [2.583, 5.11, 23.273], [4.425, 9.82, 17.65], [7.938, 6.484, 17.831], [0.827, 7.95, 21.257], [7.893, 8.06, 19.127], [9.546, 0.302, 17.923], [4.321, 3.039, 19.152], [6.084, 5.108, 23.267], [0.828, 2.701, 21.262], [7.828, 9.43, 17.543], [6.258, 0.157, 17.944], [6.082, 1.293, 21.743], [9.581, 2.665, 23.215], [2.578, 7.917, 23.212], [6.08, 10.357, 23.27], [2.582, 10.359, 23.271], [4.33, 0.178, 21.451], [7.83, 2.7, 21.259], [6.055, 4.16, 19.473], [9.795, 5.519, 17.696], [7.704, 2.95, 19.129], [2.606, 5.526, 18.078], [4.36, 8.295, 19.144], [6.918, 3.761, 17.243], [5.923, 1.883, 16.106], [0.83, 9.206, 22.842], [7.831, 9.205, 22.84], [9.582, 10.355, 23.271], [9.615, 9.322, 19.34], [2.533, 6.81, 19.646], [6.05, 6.854, 19.531], [0.812, 2.91, 19.135], [0.775, 9.366, 17.457], [7.831, 0.176, 21.453], [2.531, 0.286, 17.854], [5.941, 5.65, 17.79], [9.58, 7.914, 23.209], [0.82, 8.105, 19.175], [0.929, 6.81, 17.553], [7.832, 3.959, 22.84], [5.978, 1.551, 19.462], [9.58, 5.108, 23.269], [0.775, 1.446, 17.763], [0.831, 3.957, 22.846], [4.232, 6.92, 17.699], [6.08, 2.668, 23.211], [6.176, 9.328, 19.436], [0.831, 0.174, 21.452], [0.833, 5.423, 21.453], [2.58, 2.667, 23.216], [9.583, 6.542, 21.74], [4.322, 7.953, 21.257], [9.568, 1.572, 19.629], [4.33, 5.426, 21.452], [7.918, 1.472, 17.712], [2.613, 4.107, 19.538], [9.342, 7.798, 15.544], [10.44, 8.256, 12.571], [4.529, 1.864, 16.11], [8.342, 4.436, 15.054], [7.612, 7.146, 14.825], [8.487, 10.114, 12.307], [7.574, 3.262, 15.029], [9.347, 0.524, 11.732], [6.312, 6.311, 15.86], [3.901, 9.042, 13.881], [4.254, 4.413, 17.587], [9.415, 4.038, 19.023], [8.088, 5.413, 14.136], [10.234, 1.003, 12.632], [6.858, 2.962, 16.126], [0.314, 9.037, 15.621], [3.838, 1.688, 14.968], [2.199, 0.16, 15.787], [9.264, 4.664, 16.016], [1.742, 8.347, 14.553], [2.705, 8.485, 13.57], [2.721, 0.881, 14.77]]}, "run_times": ["melt and quench of 2 cells with the learned potential PET-MAD, 64 runs (166 atoms): 2,622 to 7,358 s each on 4 vCPUs (AMD EPYC, Intel Xeon).", "r²SCAN relaxation, 128 runs (166 atoms): 108 to 1,376 s each on 16 vCPUs (AMD EPYC, Intel Xeon).", "HSE06 single point, 4 runs (166 atoms): 600 to 848 s each on 16 vCPUs (AMD EPYC, Intel Xeon)."]}